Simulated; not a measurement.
{"step": "Si3H8* → SiH3SiH2SiH2* + H*", "covered_by": "Si*, 18 in the cell, or 11.8 a nm²", "face": "TaSi₂(10-12)", "about": "Part of a network of reactions for the thermal atomic layer deposition of TaSi2 on itself. The slab was cut from the crystal at rev-vdW-DF2's lattice (a = 4.800, c = 6.586 Å), and is 7.6 Å thick, with its lowest 52% of atoms held and Si outermost. In rev-vdW-DF2 it had the lowest surface energy of 24 endings of 6 low-index faces that aren't polar, each in its smallest cell, at chemical potentials midway between those of the film's equilibria with its two neighbouring solids. In rev-vdW-DF2's tests of this slab with Cl, CO and an adatom, a finer k-mesh than the energies' moved an energy of adsorption by up to 0.009 eV (0.6%), a wider cell (where the site was the same) by 0.01 eV (0.7%), and more held layers by 0.06 eV (3.8%), where the percentages are of those energies' mean size.", "method": "Plane-wave PAW DFT in our DFT code. rev-vdW-DF2 made the structures and vibrations, from starts that learned potentials proposed, and r²SCAN+rVV10, optB88-vdW and RPBE are single points on those structures. optB88-vdW is close kin to rev-vdW-DF2, so their agreement shows little. RPBE has no dispersion, so it binds large fragments too weakly, to the slab and to each other. A star marks what is adsorbed. Energies are electronic, with no zero-point energy unless they say so. PET-MAD ran with D3 dispersion. The slab is Ta27Si60, with its lowest 45 atoms held, in a cell of 1.53 nm² by 27.5 Å, with a dipole correction. Its k-mesh is 2×2 shifted for structures and 3×3 shifted for energies, which are extrapolated from a Gaussian smearing of 0.2 eV. Each energy had a search for lower electronic states. rev-vdW-DF2's also tested for a magnet, and the other methods have spin only where it found one. In a bond or a structure the slab's atoms are marked (s) and the layer's (l), and z is from the slab's highest atom under the layer alone. Atoms count as bonded within 1.22 times the sum of their covalent radii plus 0.1 Å, and hollows of different stacking aren't told apart. Wavenumbers are with the slab held still, so by the reduced mass the stretch of a bond to one of its atoms is too low, by up to about half where that atom is much the lighter. The layer is held still too, so the stretch of a heavy atom's bond to one of its light atoms can be several times too low. The layer serves as the surface. Its atoms stay near their places in the lowest arrangement found in which all touch the slab, and none of the slab's moves by over about 1.8 Å. Each energy is taken against that layer alone. Whatever the equation names is added to the whole layer. Whether such a layer would form, or last at a process's temperature, isn't tested here. Each reactant and product is at its lowest found, in a cell of its own with the whole layer. But Si3H8* was sought by landing the free molecule, so a lower form may lie behind a barrier. A path may pass through such a form, and the values still count from the given one.", "the_layer_alone_in_rev-vdW-DF2": {"copies_by_their_bonds": {"Si to 1 Si and 1 Ta": 5, "Si to 3 Si and 1 Ta": 4, "Si to 2 Si and 2 Ta": 4, "Si to 1 Si": 2, "Si to 4 Si and 2 Ta": 1, "Si to 1 Si and 2 Ta": 1, "no bond to the slab": 1}, "contacts_of_bonding_length_between_copies": {"Si–Si": 20}, "it_rebuilds_the_face": "It moves atoms of the slab by up to about 1.6 Å."}, "search": "The learned potential PET-MAD began 18 scans and 40 guesses with the bonds half made, and refined the lowest. DFT tried 3 of its lowest paths, and a lower one may exist. Moves between sites are taken to be faster than the step.", "known_errors": ["Against 15 barriers of small molecules on Ru, Rh, Ir and NiAl, derived from measurements (three are those of functionals that match molecular beams, one of them RPBE), the mean absolute error was 0.41 eV (46% of the mean size) in rev-vdW-DF2, 0.50 (55%) in r²SCAN+rVV10, 0.35 (39%) in optB88-vdW and 0.16 (18%) in RPBE. On average rev-vdW-DF2 put the 7 from the gas 0.56 eV (77%) too low, the 5 splittings on the surface 0.29 eV (31%) too low and the 3 recombinations 0.28 eV (22%) too high. In rev-vdW-DF2, 29 differences between them of over 0.2 eV (0.87 on average) were 58% off, and 86% had the right sign. So rev-vdW-DF2 missed our pass mark (0.2 eV and 25%, with differences under 50% off and 85% right in sign). RPBE met it. Trends between faces are barely tested. No measured case had a halogen, a precursor or a large ligand, or was on Mo or a silicide.", "That check is of clean faces. Among spectators only two values were checked, water's binding among O on Ru and CO's barrier to burning among O on Rh (with 0.44 of a layer, against the measured 0.5), and the mean absolute error was 0.18 eV (20% of the mean size) in rev-vdW-DF2, 0.33 (37%) in r²SCAN+rVV10, 0.18 (21%) in optB88-vdW and 0.27 (30%) in RPBE. These are too few for a pass.", "A lower arrangement may exist. A fragment that is no step's reactant has seldom had such a start.", "Of 161 random states and tops on covered faces, a search twice as long from another seed found one lower by over 0.1 eV for 29 (18%), by 1.12 eV at most, and only a higher one for 25. It found one for 1 of the 2 that had none.", "In 14 random cases with no spin in the narrower cells, VASP's r²SCAN+rVV10 gave the saddles' heights over their two ends within 0.008 eV of this program's on average (1.0% of their mean size), and 0.04 eV at worst."], "outcome": "The top is a saddle that was converged on DFT's forces, with a negative curvature along its mode. DFT relaxations from its two sides gave the structures before and after it. Those could stop at 0.05 eV/Å, so either may be a shelf and no true minimum.", "top_above_the_reactants_eV": {"covered": {"rev-vdW-DF2": 0.51, "r²SCAN+rVV10": 0.47, "optB88-vdW": 0.59, "RPBE": 0.47, "range": "0.12 eV, 24% of their mean size (0.12 eV without RPBE)"}}, "top_above_the_free_molecule_eV": {"covered": {"rev-vdW-DF2": -0.15, "r²SCAN+rVV10": -0.15, "optB88-vdW": -0.18, "RPBE": 0.92, "range": "1.10 eV, 314% of their mean size (0.03 eV without RPBE)", "signs": "differ, but only by RPBE's"}}, "top_above_the_products_eV": {"covered": {"rev-vdW-DF2": 1.67, "r²SCAN+rVV10": 1.9, "optB88-vdW": 1.72, "RPBE": 1.77, "range": "0.23 eV, 13% of their mean size (0.23 eV without RPBE)"}}, "reaction_energy_eV": {"covered": {"rev-vdW-DF2": -1.15, "r²SCAN+rVV10": -1.44, "optB88-vdW": -1.13, "RPBE": -1.3, "range": "0.31 eV, 25% of their mean size (0.31 eV without RPBE)", "signs": "agree"}, "clean": {"rev-vdW-DF2": -1.0, "r²SCAN+rVV10": -1.16, "optB88-vdW": -0.85, "RPBE": -0.7}}, "rates": {"about": "By transition-state theory, at kT/h over the highest in free energy of the top and the two sides, with no tunnelling, diffusion or count of equivalent paths. Where two fragments meet, a constant is per site, and is to be multiplied by both coverages. The adsorbate's atoms vibrate harmonically on a rigid slab, with imaginary modes and those under 50 cm⁻¹ raised to that, which understates the entropy of what is loosely bound. They leave out the layer's own vibrations and the entropy of its arrangements.", "°C": [200, 300, 400], "forward": {"rev-vdW-DF2_zero_point_change_to_the_top_eV": -0.08, "rev-vdW-DF2_prefactor_over_the_top_at_300_°C_per_s": "6.3e+11", "log10_rate_constant_per_s": {"rev-vdW-DF2": [7.2, 8.0, 8.6], "r²SCAN+rVV10": [7.7, 8.4, 8.9], "optB88-vdW": [6.3, 7.3, 8.0], "RPBE": [7.7, 8.4, 8.9], "range": [1.4, 1.1, 0.9], "range_without_RPBE": [1.4, 1.1, 0.9]}}, "backward": {"rev-vdW-DF2_zero_point_change_to_the_top_eV": -0.09, "rev-vdW-DF2_prefactor_over_the_top_at_300_°C_per_s": "4.5e+12", "log10_rate_constant_per_s": {"rev-vdW-DF2": [-4.2, -1.2, 0.9], "r²SCAN+rVV10": [-6.7, -3.3, -0.9], "optB88-vdW": [-4.8, -1.7, 0.4], "RPBE": [-5.3, -2.1, 0.1], "range": [2.5, 2.1, 1.8], "range_without_RPBE": [2.5, 2.1, 1.8]}}, "from_the_gas": {"about": "Of an ideal gas that is trapped at every collision, and then either leaves or takes this step, on 15 sites a nm².", "collisions_per_site_and_s_at_10_Pa": [8400.0, 7600.0, 7000.0], "log10_chance_per_collision": {"rev-vdW-DF2": [-3.0, -3.2, -3.3], "r²SCAN+rVV10": [-3.0, -3.2, -3.3], "optB88-vdW": [-2.7, -2.9, -3.1], "RPBE": [-14.3, -12.5, -11.3], "range": [11.6, 9.6, 8.2], "range_without_RPBE": [0.3, 0.3, 0.2]}}}, "in_rev-vdW-DF2": {"apart": {"Si3H8*": "no bond to the slab", "H*": "H to 1 Si", "SiH3SiH2SiH2*": "Si to 1 Si"}, "along_the_path": {"before": {"eV_against_the_top_on_the_structures_mesh": -0.42, "parting_Si1–H4_Å": 1.5, "bonded": "no bond to the slab"}, "top": {"eV_against_the_top_on_the_structures_mesh": 0.0, "parting_Si1–H4_Å": 1.7, "bonded": "Si to 1 Si; H to 1 Si"}, "after": {"eV_against_the_top_on_the_structures_mesh": -1.12, "parting_Si1–H4_Å": 3.79, "bonded": "Si to 1 Si; H to 1 Si"}}, "at_the_top": {"bonds_to_the_slab_Å": {"Si1–Si(l)": [2.77], "H4–Si(l)": [1.8]}, "own_bonds_Å": {"Si1–H2": 1.5, "Si1–H3": 1.52, "Si1–H4": 1.7, "Si1–Si5": 2.38, "Si5–H6": 1.5, "Si5–H7": 1.5, "Si5–Si8": 2.36, "Si8–H9": 1.5, "Si8–H10": 1.5, "Si8–H11": 1.5}, "bader_charge_e": -0.21, "bader_charges_e": {"Si1": 1.57, "Si5": 1.28, "Si8": 1.94}, "work_function_eV": {"the_layer_alone": 4.92, "with_it": 4.87}, "wavenumbers_cm-1": "275i 41 54 80 83 115 124 144 247 339 370 435 470 486 523 566 591 639 679 783 837 877 892 900 912 1160 2007 2082 2100 2123 2128 2140 2145", "structure_Å": "Si1 0.00 0.00 2.95; H2 -0.28 -1.00 4.04; H3 1.51 0.18 2.93; H4 0.21 -1.00 1.59; Si5 -0.81 2.14 3.57; H6 -2.07 2.51 2.84; H7 -1.20 1.97 5.01; Si8 0.75 3.91 3.44; H9 0.75 4.67 4.72; H10 2.13 3.37 3.20; H11 0.41 4.86 2.33; Si(l) -2.40 -0.41 1.64; Si(l) 0.38 -2.16 0.23"}}, "notes": ["On the clean face's lowest proposed path DFT found no saddle, as it only falls towards the products, so there is no top to compare.", "Si3H8* is bound differently on the clean face (Si to 1 Si and 2 Ta; H to 1 Ta (×2)), so the two faces' values are of unlike states.", "Si3H8* is taken as it lands from the gas, with no full bond from its Si to the slab. A form with one may be much lower, and may be the one in which it lands on another face.", "In RPBE the reactant lies above the free molecule at this structure, so barriers and rates from that state mean little there."], "doubts": ["Some of these results are doubtful; see the notes after them."], "notes_on_the_results": {"doubts": ["In rev-vdW-DF2 3 of 4 starts of Si3H8* on the clean face didn't stay as they were. The lowest of those became SiH3SiH2* + SiH2* + H*, 0.81 eV below the given state, which may be short-lived.", "On PET-MAD 12 of 48 starts of Si3H8* on the clean face broke up, so it may split as it lands. Its state is only the lowest that stayed whole.", "In rev-vdW-DF2 1 of 4 starts of SiH3SiH2SiH2* on the clean face didn't stay as they were. The lowest of those became SiH3SiHSiH* + 2 H*, 0.05 eV above the given state, which may be short-lived."]}, "run_times": ["a search for a fragment's layers with the learned potential PET-MAD (120 atoms): 3,167 s on 16 vCPUs (AMD EPYC).", "anneals by molecular dynamics, and relaxations with a learned potential, and not DFT (105 atoms): 94 s on one shared H100.", "relaxations with a learned potential, and not DFT (105 atoms): 2 s on one shared H100.", "rev-vdW-DF2 relaxation of a slab in our DFT code, 4 runs (105 atoms): 73 to 184 s each on 16 vCPUs (AMD EPYC).", "rev-vdW-DF2 single point on a slab in our DFT code, with a search for lower electronic states, 4 runs (105 to 116 atoms): 32 to 533 s each on 16 vCPUs (AMD EPYC, Intel Xeon).", "a search for a fragment's poses with the learned potential PET-MAD (116 atoms): 880 s on 16 vCPUs (Intel Xeon).", "a search for a step's saddles with the learned potential PET-MAD (116 atoms): 1,528 s on 16 vCPUs (AMD EPYC).", "rev-vdW-DF2 search for a saddle and its ends in our DFT code, with the learned potential PET-MAD choosing the steps (116 atoms): 2,583 s on 16 vCPUs (Intel Xeon).", "r²SCAN+rVV10 single point on a slab in our DFT code, with a search for lower electronic states, 2 runs (105 to 116 atoms): 232 to 628 s each on 16 vCPUs (AMD EPYC, Intel Xeon).", "optB88-vdW single point on a slab in our DFT code, with a search for lower electronic states, 2 runs (105 to 116 atoms): 74 to 107 s each on 16 vCPUs (AMD EPYC, Intel Xeon).", "RPBE single point on a slab in our DFT code, with a search for lower electronic states, 2 runs (105 to 116 atoms): 59 to 79 s each on 16 vCPUs (AMD EPYC).", "rev-vdW-DF2 force constants of an adsorbate by finite differences in our DFT code, 2 runs (116 atoms): 643 to 1,177 s each on 16 vCPUs (Intel Xeon)."]}